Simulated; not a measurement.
{"material": "amorphous Zr₆₁Y₃₉", "nominal_atomic_percent": {"Y": 39.0, "Zr": 61.0}, "how_its_cells_were_made": "The learned potential PET-MAD-S 1.6 cooled 6 melts of about 100 atoms (starting temperature 1800 to 2000 K) at 14 to 44 K/ps, with its pressure corrected to DFT's, to 45% of their starting temperature, and then to 300 K in a few ps. VASP, in r²SCAN at one k-point, without spin, then relaxed each glass's atoms and volume at 0 K. So fast a quench leaves more disorder than a real glass has, and the composition may really crystallise or unmix.", "cell": "Number 3 of 6. One cell's values scatter about the glass's.", "atoms_in_the_cell": {"Y": 38, "Zr": 60}, "structure": {"method": "A learned potential's quench, relaxed in r²SCAN by VASP.", "cubic_cell_side_angstrom": 13.819, "positions_angstrom": {"Y": [[7.97, 11.13, 2.51], [12.8, 13.02, 11.4], [1.36, 4.79, 10.1], [0.04, 12.47, 3.54], [1.7, 1.49, 2.43], [8.93, 2.45, 5.77], [7.6, 3.4, 12.58], [12.6, 1.83, 4.36], [9.16, 10.68, 7.98], [6.81, 13.69, 1.03], [4.8, 4.62, 11.06], [8.43, 0.16, 8.26], [1.22, 8.73, 8.97], [9.71, 0.66, 2.78], [4.76, 11.65, 12.38], [11.6, 1.24, 8.04], [7.08, 13.11, 5.03], [7.28, 3.23, 2.44], [10.68, 12.59, 5.52], [4.69, 2.02, 0.21], [9.85, 8.47, 1.92], [9.92, 6.4, 8.32], [8.38, 5.54, 5.4], [8.44, 9.09, 5.21], [5.48, 9.13, 0.86], [3.62, 0.83, 10.87], [3.65, 12.23, 1.91], [7.22, 0.08, 11.49], [2.45, 7.14, 12.31], [2.11, 3.79, 13.38], [6.48, 4.91, 7.93], [5.35, 8.15, 11.35], [1.64, 0.1, 13.19], [3.7, 7.2, 3.07], [7.06, 6.69, 2.7], [0.49, 10.66, 6.33], [3.49, 12.51, 5.57], [1.7, 10.63, 11.68]], "Zr": [[10.78, 7.39, 12.82], [3.61, 3.76, 7.9], [0.65, 1.53, 9.64], [13.81, 11.48, 0.48], [5.53, 7.31, 5.8], [6.05, 2.08, 9.4], [5.21, 10.11, 4.08], [7.79, 7.36, 13.28], [0.26, 7.66, 4.81], [9.93, 11.84, 10.8], [3.26, 9.03, 6.35], [9.65, 5.28, 0.76], [10.37, 4.63, 11.59], [13.6, 8.42, 13.1], [10.49, 4.07, 3.32], [9.95, 13.31, 13.47], [12.6, 6.94, 10.34], [11.1, 11.66, 2.2], [12.56, 0.42, 0.96], [12.93, 5.33, 12.96], [8.99, 3.36, 9.19], [13.79, 6.2, 7.49], [5.22, 4.42, 4.9], [2.61, 5.82, 5.84], [0.51, 3.2, 7.1], [7.85, 6.03, 10.59], [6.88, 8.21, 8.38], [11.01, 7.03, 4.76], [5.76, 1.89, 6.55], [6.94, 10.66, 10.33], [1.14, 6.4, 1.57], [10.31, 1.53, 11.06], [0.43, 0.1, 6.76], [13.24, 9.26, 2.18], [1.69, 12.31, 9.01], [12.29, 3.91, 9.42], [5.48, 13.02, 8.67], [13.17, 3.5, 1.45], [8.13, 10.66, 13.13], [3.01, 0.9, 7.84], [5.1, 5.79, 0.26], [2.26, 9.43, 0.79], [13.05, 2.4, 12.34], [12.3, 6.33, 2.18], [9.29, 8.8, 10.64], [4.86, 1.37, 3.48], [3.9, 6.89, 8.53], [0.41, 4.61, 4.1], [4.15, 10.2, 9.06], [11.67, 9.77, 4.54], [12.28, 9.9, 10.36], [6.09, 10.62, 6.76], [2.18, 9.94, 3.74], [10.42, 2.53, 0.22], [11.85, 8.75, 7.35], [2.81, 2.48, 5.25], [12.32, 11.93, 8.3], [3.48, 4.05, 2.55], [11.15, 10.42, 13.18], [11.7, 4.5, 6.11]]}}, "density": {"method": "The volume that VASP's r²SCAN gave after the learned potential's quench.", "known_error": "Against 31 measured amorphous metals it was 3% high on average, and its root-mean-square error in a change was 9%.", "g_per_cm3": 5.57}, "resistivity": {"method": "Calculated by the Kubo–Greenwood formula, in r²SCAN without spin, by our plane-wave PAW DFT code, at 500 eV on a shifted 3×3×3 mesh. The formula's delta function is broadened to a half-width of 0.1 eV at 1/e of its height. The conductivity is averaged over the axes. The structure is VASP's relaxed one, with no thermal motion, so the temperature enters only by the Fermi function. Spin–orbit coupling, localisation beyond the cell, and a real sample's impurities, voids and surfaces are left out.", "known_error": "It narrowly missed our bar on 93 measured amorphous metals with under 40% of Mn, Fe and Co. It was about 10% low on average, and the root-mean-square error of the logarithm was 26% (32% among films), against 53% for one constant. By a split made afterwards, the 71 that are based on transition metals give 21% against 28%, with 83% of clearly different pairs in the right order, where our bar is 85%. All ten that measure over 300 µΩ cm came out at 0.4 to 0.7 of that. Only one of the 93 held nitrogen, and none was a boride or phosphide of an early transition metal.", "at_300_k_microohm_cm": 188.0, "at_other_broadenings_microohm_cm": {"0.05 eV": 190.0, "0.2 eV": 185.0, "0.4 eV": 175.0}, "notes_on_the_results": {"cautions": ["Among the checked alloys that were calculated at 100 to 200 µΩ cm, one constant did as well as this method (22%), so a small difference from another such alloy may not be real."]}}, "density_of_states": {"method": "Our sums over the same levels, in r²SCAN without spin, by our plane-wave PAW DFT code, each broadened by exp(−x²/s²) with s = 0.15 eV, and counting both spins.", "known_error": "It wasn't checked against measurements. A measured Sommerfeld coefficient is larger than the bare one, by the electrons' coupling to vibrations and spins.", "at_the_fermi_level_per_ev_and_atom": 1.2}, "run_times": ["r²SCAN ground state and Kubo–Greenwood sums in our DFT code (98 atoms): 497 s on 16 vCPUs (AMD EPYC)."]}